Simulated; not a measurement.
{"formula": "RbNaCeF6", "space_group": "P-31c", "property": "orbital make-up of the electronic states", "method": {"name": "r²SCAN, with Löwdin's projections of the states", "program": "our DFT code", "known_error": "In our tests on 61 crystals, our DFT code and VASP agreed within 0.05 eV on a centre and 1 point on a share nine times in ten, but another choice of orbitals often changes a share by 10 to 60% of itself, and typically moves a centre by 0.1 eV, or by 0.3 for an early metal's d and 0.7 for a metal's p."}, "notes": ["Our DFT code projects the states on free atoms' orbitals, made orthogonal by Löwdin's method, and our own script averages over energy, so counts and shares are approximate.", "A shell's centre is the mean energy of the middle 80% of its filled states, over all its element's atoms, and its marks are the means around their 10% and 90% points. Its count includes its share of the bonds, so a formally empty shell has one too.", "What a shell has below the lowest energy that is counted, as in the 2s bands of N, O and F, is left out, so its count can be short.", "Energies are from the valence-band top, and states are counted down to −12 eV, or −17 for Rb 4p. A shell may have gaps between its marks, so its centre is a mean and needn't be a level. Weight in a distant band can pull a mark far out, and the centre too.", "The shares of the highest filled and the lowest empty state are means over any states that are degenerate with them. Those within 0.3 eV can differ, since a flatter band nearby can outweigh that state.", "The rest of the states lies in shells that aren't named, such as most elements' outer s, or in no orbital, as between the atoms. Most metals' empty p shells aren't projected on, so their neighbours' counts and shares take in part of that weight.", "The d shell of Ce is wide enough to take in part of the neighbours' states, so its weight in the filled states can be too high.", "These states are calculated without spin–orbit coupling, which would split Ce 4f and Rb 4p.", "The remaining notes are on the crystal's structure and ground state.", "The gap of a halide in r²SCAN is typically 25 to 35% too narrow, by our tests."], "structure": {"cell": {"a": 6.037, "c": 11.594}, "sites": [["Rb", "2b", 0, 0, 0], ["Na", "2c", "1/3", "2/3", 0.25], ["Ce", "2d", "2/3", "1/3", 0.25], ["F", "12i", 0.0169, 0.3807, 0.6493]], "relaxed_in": "r²SCAN", "starting_structure": "a calculated one from the Alexandria database"}, "values": {"filled_shells": {"Rb 4p": {"electrons_per_atom": 6.0, "centre_eV": -6.13, "lower_mark_eV": -6.1, "upper_mark_eV": -6.1}, "Ce 5d": {"electrons_per_atom": 1.2, "centre_eV": -1.62, "lower_mark_eV": -2.0, "upper_mark_eV": -1.2}, "Ce 4f": {"electrons_per_atom": 0.8, "centre_eV": -0.64, "lower_mark_eV": -1.1, "upper_mark_eV": -0.1}, "F 2p": {"electrons_per_atom": 5.5, "centre_eV": -0.81, "lower_mark_eV": -1.8, "upper_mark_eV": -0.2}}, "shares_within_0.3_eV_of_the_valence_band_top_percent": {"F 2p": 91, "Ce 4f": 3, "the rest": 6}, "shares_within_0.3_eV_of_the_conduction_band_bottom_percent": {"Ce 4f": 97, "F 2p": 2}, "shares_of_the_highest_filled_state_percent": {"F 2p": 90, "Ce 4f": 4, "the rest": 7}, "shares_of_the_lowest_empty_state_percent": {"Ce 4f": 100}}, "ground_state": {"method": "r²SCAN", "program": "our DFT code", "energy_above_hull_meV_per_atom": 65, "magnetic_order": "none"}, "notes_on_the_results": {"notes": ["The highest energy at which Rb 4p holds most of the states is −6.10 eV, and the next band begins 4.10 eV above that."]}, "run_times": {"this_property": ["Our DFT code, r²SCAN single point with density of states (18 atoms, 75 k-points, 605-point k-mesh for the density of states): 30 s on 16 vCPUs (Intel Xeon)."]}}